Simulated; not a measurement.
{"formula": "YSb", "space_group": "Fm-3m", "property": "the elastic constants, and the bulk, shear and Young's moduli", "method": {"name": "small strains, starting from the crystal as relaxed in PBEsol", "program": "our DFT code", "run_in": "PBEsol", "as_run": ["Our DFT code strained the relaxed crystal, in PBEsol."], "in_general": "The cell is strained slightly along each independent direction, its atoms are relaxed, and the elastic constants are read from the stresses, in the ground state's own method and magnetic order. The moduli are Hill's means for a dense polycrystal at 0 K. They say how a perfect crystal gives at first, and nothing of when it yields or breaks. Our DFT code, VASP or ABINIT gives the forces and stresses, and our own scripts fit the constants to them. Outside our DFT code they also relax the atoms, and they correct VASP's stress for its cutoff."}, "notes": ["Our DFT code strained the relaxed crystal, in PBEsol."], "values": {"bulk_modulus_in_GPa": 66, "shear_modulus_in_GPa": 38, "Young's_modulus_in_GPa": 95}, "structure": {"cell": {"a": 6.117}, "sites": [["Y", "4a", 0, 0, 0], ["Sb", "4b", 0.5, 0.5, 0.5]], "relaxed_in": "PBEsol", "starting_structure": "a measured one from the Crystallography Open Database"}, "notes_on_the_results": {"notes": ["Elastic constants in GPa (atoms relaxed under strains of about 2%): C₁₁ = 164, C₁₂ = 17.0, C₄₄ = 23.4.", "A polycrystal, by Hill's mean: bulk modulus 65.9 GPa, shear modulus 37.8 GPa, Young's modulus 95.2 GPa, Poisson's ratio 0.26."]}, "run_times": {"this_calculation": ["Our DFT code, PBEsol relaxation in a fixed cell for the elastic constants, 2 runs (2 atoms, 19×19×19 k-mesh, 1 step): 3 to 4 s each on 16 vCPUs (AMD EPYC)."]}}